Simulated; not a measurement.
{"formula": "C2H5CdN3O5S", "space_group": "P-1", "property": "large polarons", "method": {"name": "r²SCAN+rVV10, by Fröhlich's model and Feynman's solution of it, from the band masses, the Born charges and the vibrations at Γ, with the response to a field in r²SCAN", "program": "dft", "known_error": "In our tests on six simple semiconductors and halides, the electrons' coupling lay within 20% of the value that follows from measurements in five (listed by Devreese, arXiv:cond-mat/0004497) and was half of it in CuCl (whose measured phonon we took from memory), and holes, edges of d or f bands and compounds of Pb, Bi or Po weren't tested."}, "notes": ["Masses are in electron masses, at the polar phonons' energy from each band edge, and α is the Fröhlich coupling. The model leaves out short-range forces, which can trap a carrier whatever its α.", "Here k is in the reciprocal vectors of the cell that is given.", "The remaining notes are on the crystal's structure and ground state.", "The gap in r²SCAN+rVV10 is typically 20 to 30% too narrow, by our tests."], "structure": {"cell": {"a": 5.517, "b": 7.774, "c": 9.347, "alpha": 77.82, "beta": 72.68, "gamma": 86.57}, "sites": [["Cd", "1a", 0, 0, 0], ["Cd", "1h", 0.5, 0.5, 0.5], ["C", "2i", 0.0034, 0.5663, 0.7706], ["C", "2i", 0.2958, 0.7301, 0.773], ["O", "2i", 0.2233, 0.2657, 0.5339], ["O", "2i", 0.2565, 0.9476, 0.1593], ["O", "2i", 0.2935, 0.6954, 0.3517], ["O", "2i", 0.3324, 0.137, 0.8034], ["O", "2i", 0.4615, 0.6811, 0.0841], ["N", "2i", 0.0889, 0.3419, 0.1208], ["N", "2i", 0.0951, 0.7629, 0.8824], ["N", "2i", 0.2468, 0.6084, 0.7011], ["H", "2i", 0.0379, 0.2763, 0.5642], ["H", "2i", 0.1065, 0.5262, 0.2558], ["H", "2i", 0.2704, 0.3395, 0.044], ["H", "2i", 0.2574, 0.1924, 0.6247], ["H", "2i", 0.4762, 0.7953, 0.7444], ["S", "2i", 0.4203, 0.7976, 0.1941]], "relaxed_in": "r²SCAN+rVV10", "starting_structure": "a measured one from the Crystallography Open Database"}, "values": {"electron_frohlich_coupling": null, "electron_polaron_binding_meV": null, "electron_polaron_mass_m_e": null, "hole_frohlich_coupling": 13.4, "hole_polaron_binding_meV": null, "hole_polaron_mass_m_e": null, "mean_longitudinal_polar_phonon_meV": 37}, "ground_state": {"method": "r²SCAN+rVV10", "program": "dft", "energy_above_hull_meV_per_atom": 146, "magnetic_order": "none"}, "notes_on_the_results": {"notes": ["ε∞ is 2.49 and ε₀ is 5.28, and 1/ε∞ − 1/ε₀, as a mean over directions, is 0.212. The longitudinal polar modes that screen most lie between 12 and 146 meV. One mean stands for them only roughly.", "Electrons, at the zone-boundary point k = (0.5, −0.5, 0): the conductivity mass is 7.6, and α uses ⟨√m⟩² = 6.3. Summed over the polar modes, α is 11.73, and with a mean phonon of 37 meV the length √(ħ/2mω) is 4.0 Å. The polaron is bound by 652 meV, and its mass is 2300. With the band's anisotropy, the coupling adds to the polaron's mass, to first order, as α = 13.27 would in a round band. By direction and band, the masses run from about 3.8 to 18 or more, so one mass stands for them only roughly. The polaron's binding and mass are unsure, since so strongly coupled a carrier may well trap itself and hop, which a large polaron's model doesn't describe. None of these numbers for the electrons counts as a value, since in r²SCAN+rVV10 another valley at Γ, or a flat stretch of the band, lies within 0.05 eV of their edge, and the model leaves that out.", "Holes, at the zone-boundary point k = (0, 0.5, 0.5): the conductivity mass is 10, and α uses ⟨√m⟩² = 8.3. Summed over the polar modes, α is 13.44, and with a mean phonon of 37 meV the length √(ħ/2mω) is 3.5 Å. The polaron is bound by 810 meV, and its mass is 6800. With the band's anisotropy, the coupling adds to the polaron's mass, to first order, as α = 16.59 would in a round band. By direction and band, the masses run from about 3.4 to 33 or more, so one mass stands for them only roughly. The polaron's binding and mass count as no value, since so strongly coupled a carrier may well trap itself and hop, which a large polaron's model doesn't describe. Many carriers would lie further from the edge than the band was followed, so the conductivity mass and the polaron's mass are rough.", "Each band within 0.12 eV of an edge is calculated out to 0.4 Å⁻¹ from it, and interpolated smoothly between the calculated directions. The conductivity mass is from the carriers' mean squared speed in those bands, by Boltzmann's weights. Their kT is set to two fifths of the phonons' energy, so that a parabolic band's current would be carried at that energy.", "For the coupling and the range of masses, a band is taken as a parabola in each direction, which understates α and the polaron's mass where it flattens further out. Where it doesn't reach the phonons' energy, the parabola is fitted where it comes nearest to that, and is rough. In the coupling, a split-off band counts by its Boltzmann factor at 300 K, or is left out if it's over 0.04 eV away and flat in some direction. A polaron's mass is the conductivity mass times the factor that Feynman's whole solution gives for the ellipsoid that best fits its band."]}, "run_times": {"this_property": ["r²SCAN+rVV10 finite-difference Γ-point phonons with their ground state (34 atoms, 32 k-points): 12 min on 16 vCPUs (Intel Xeon).", "r²SCAN DFPT permittivity and Born charges with their ground state (34 atoms, 32 k-points, further k-points of its own for the field's response): 24 s on 16 vCPUs (Intel Xeon).", "r²SCAN+rVV10 single point with band energies, 8 runs (34 atoms, 32 k-points): from 8 s (bands at 2 k-points) to 36 s (bands at 189 k-points) on 16 vCPUs (Intel Xeon), summing to 2.2 min.", "Together these used 3.9 vCPU-hours."]}}